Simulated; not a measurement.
{"formula": "Ti3RuTe6", "space_group": "R-3", "property": "Bader charges", "method": {"name": "r²SCAN, with Bader's analysis of the density", "program": "our DFT code", "known_error": "In our tests on over 100 crystals, our DFT code's and VASP's mean charges of an element differed by 0.01 e in the median, and by about 0.3 e at most, in perchlorates, where our DFT code's match a calculation with all the electrons."}, "notes": ["A Bader charge is not an oxidation state: in a salt it's usually smaller, and in an alloy it also counts how the atoms share the space.", "Our own script averages the atoms' charges, and gives any maximum of the density on a bond between two like atoms of a non-metal or metalloid to those atoms.", "Electrons between the atoms, as in an electride, count as an atom's unless the density has a maximum there.", "The values leave out spin–orbit coupling.", "The remaining notes are on the crystal's structure and ground state.", "r²SCAN can give a metal moments that are too large, or that the real one lacks, and can choose the wrong order."], "values": {"mean_charges_e": {"Ti": 1.43, "Ru": -0.02, "Te": -0.71}, "mean_basin_volumes_Å3": {"Ti": 11.2, "Ru": 17.5, "Te": 32.2}}, "structure": {"cell": {"a": 6.7, "c": 18.87}, "sites": [["Ti", "3a", 0, 0, 0], ["Ti", "6c", 0, 0, 0.3349], ["Ru", "3b", 0, 0, 0.5], ["Te", "18f", 0.0002, 0.3372, 0.4216]], "relaxed_in": "r²SCAN", "starting_structure": "a calculated one from the Open Quantum Materials Database"}, "ground_state": {"method": "r²SCAN", "program": "our DFT code", "energy_above_hull_meV_per_atom": 65, "magnetic_order": "ferromagnetic"}, "run_times": {"this_property": ["Our DFT code, r²SCAN single point with Bader charges (10 atoms, 8×8×8 k-mesh, spin-polarised): 53 s on 16 vCPUs (AMD EPYC)."]}}